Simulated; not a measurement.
{"formula": "CsPbBr3", "space_group": "Pnma", "property": "electric field gradients and quadrupole couplings", "method": {"name": "r²SCAN+rVV10", "program": "dft", "known_error": "In our tests on 74 crystals, 83 quadrupole couplings of various elements lay typically 10% from the measured ones, and within 25% four times in five, though small ones can be far off."}, "notes": ["The gradients are for atoms at rest. Vzz is the tensor's principal value of largest size. A coupling is the size of eQVzz/h, for the isotope's tabulated quadrupole moment Q (Stone, IAEA, INDC(NDS)-0833, 2021). A site's number counts its element's sites in the structure's order.", "Spin–orbit coupling is left out, which can move the gradients at and beside Pb. In our tests it moved some heavy elements' by next to nothing, and Bi's in Bi₂Se₃ by over half.", "We haven't compared a gradient at Pb with measurement, so the known error doesn't cover it.", "The remaining notes are on the crystal's structure and ground state.", "Without spin–orbit coupling, the gap in r²SCAN+rVV10 of a halide of Tl or Pb is typically about 10% too narrow.", "With spin–orbit coupling a gap in r²SCAN+rVV10 is usually too narrow, so it needn't be nearer the real one than the gap without."], "caution": "Some of these results are doubtful; see the notes after them.", "structure": {"cell": {"a": 9.678, "b": 4.562, "c": 16.691}, "sites": [["Cs", "4c", 0.088, 0.25, 0.171], ["Pb", "4c", 0.3379, 0.25, 0.9375], ["Br", "4c", 0.1969, 0.25, 0.7873], ["Br", "4c", 0.3373, 0.25, 0.5011], ["Br", "4c", 0.4684, 0.25, 0.1151]], "relaxed_in": "r²SCAN+rVV10", "starting_structure": "a calculated one from the Materials Project"}, "values": {"sites": {"Cs": {"Vzz_1e21_V_per_m2": 3.7, "asymmetry": 0.86, "isotope": "133Cs", "quadrupole_coupling_size_MHz": 0.307, "highest_NQR_line_MHz": 0.061}, "Pb": {"Vzz_1e21_V_per_m2": -11.1, "asymmetry": 0.74}, "Br1": {"Vzz_1e21_V_per_m2": 14.9, "asymmetry": 0.32, "Vzz_axis": "towards a neighbouring Pb", "isotope": "79Br", "quadrupole_coupling_size_MHz": 111, "highest_NQR_line_MHz": 56.5}, "Br2": {"Vzz_1e21_V_per_m2": -11.8, "asymmetry": 0.54, "Vzz_axis": "at 85° to its shortest bond (to Pb)", "isotope": "79Br", "quadrupole_coupling_size_MHz": 88.3, "highest_NQR_line_MHz": 46.3}, "Br3": {"Vzz_1e21_V_per_m2": 2.84, "asymmetry": 0.94, "Vzz_axis": "along b", "isotope": "79Br", "quadrupole_coupling_size_MHz": 21.2, "highest_NQR_line_MHz": 12.0}}}, "ground_state": {"method": "r²SCAN+rVV10", "program": "dft", "energy_above_hull_meV_per_atom": 0, "magnetic_order": "none"}, "notes_on_the_results": {"notes": ["By Löwdin's projections, Br1's p orbital along the axis of Vzz holds 1.70 electrons, and the two across it 1.84 each on average; Br2's p orbital along the axis of Vzz holds 1.88 electrons, and the two across it 1.76 each on average; Br3's p orbital along the axis of Vzz holds 1.78 electrons, and the two across it 1.80 each on average. These counts move charge from anions to cations, so they compare only between sites with like neighbours, and to about 0.03 electron. In our tests an imbalance of under 0.2 electron followed the gradient poorly.", "Where the asymmetry is near 1, Vzz's sign and axis say little.", "The remaining notes are on the crystal's structure and ground state.", "Another structure of this formula, a measured one (COD 4510745) in space group Pnma too but with its atoms arranged differently, lies 14 meV per atom above the crystal."]}, "run_times": {"this_property": ["r²SCAN+rVV10 single point with electric field gradients (20 atoms, 60 k-points): 15 s on 16 vCPUs (AMD EPYC).", "r²SCAN+rVV10 single point (20 atoms, 60 k-points): 16 s on 16 vCPUs (AMD EPYC).", "Together these used 8.3 vCPU-minutes."]}}